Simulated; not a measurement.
{"formula": "W2Rh3Ir3", "space_group": "Amm2", "property": "orbital make-up of the electronic states", "method": {"name": "r²SCAN, with Löwdin's projections of the states", "program": "our DFT code", "known_error": "In our tests on 61 crystals, our DFT code and VASP agreed within 0.05 eV on a centre and 1 point on a share nine times in ten, but another choice of orbitals often changes a share by 10 to 60% of itself, and typically moves a centre by 0.1 eV, or by 0.3 for an early metal's d and 0.7 for a metal's p."}, "notes": ["Our DFT code projects the states on free atoms' orbitals, made orthogonal by Löwdin's method, and our own script averages over energy, so counts and shares are approximate.", "A shell's centre is the mean energy of the middle 80% of its filled states, over all its element's atoms, and its marks are the means around their 10% and 90% points. Its count includes its share of the bonds, so a formally empty shell has one too.", "Energies are from the Fermi level, and states are counted down to −12 eV, or −17 for W 5d. A shell may have gaps between its marks, so its centre is a mean and needn't be a level. Weight in a distant band can pull a mark far out, and the centre too.", "Densities of states are of both spins, and are converged to about 5%, except beside narrow peaks and in dips. Those at the Fermi level are averaged over about 0.1 eV, so beside a steep edge they take in its tail.", "The rest of the states lies in shells that aren't named, such as most elements' outer s, or in no orbital, as between the atoms. Most metals' empty p shells aren't projected on, so their neighbours' counts and shares take in part of that weight.", "These states are calculated without spin–orbit coupling, which would split Ir 5d and W 5d."], "values": {"filled_shells": {"W 5d": {"electrons_per_atom": 4.8, "centre_eV": -3.83, "lower_mark_eV": -6.7, "upper_mark_eV": -1.2}, "Rh 4d": {"electrons_per_atom": 8.2, "centre_eV": -3.56, "lower_mark_eV": -6.2, "upper_mark_eV": -1.2}, "Ir 5d": {"electrons_per_atom": 7.8, "centre_eV": -4.1, "lower_mark_eV": -6.7, "upper_mark_eV": -1.4}}, "states_at_the_fermi_level_per_eV_per_atom": 0.63, "mean_states_per_eV_per_atom_in_ranges_from_the_fermi_level": {"−1.5 to 0 eV": 0.64, "−0.3 to 0 eV": 0.51, "0 to 0.3 eV": 0.68, "0 to 1.5 eV": 0.88}, "shares_at_the_fermi_level_percent": {"Rh 4d": 43, "Ir 5d": 31, "W 5d": 20, "the rest": 7}, "states_at_the_fermi_level_per_eV_per_atom_of_its_element": {"W 5d": 0.5, "Rh 4d": 0.72, "Ir 5d": 0.53}}, "structure": {"cell": {"a": 4.371, "b": 5.487, "c": 9.501}, "sites": [["W", "2a", 0, 0, 0], ["W", "2b", 0.5, 0, 0.333], ["Rh", "2a", 0, 0, 0.4981], ["Rh", "4e", 0.5, 0.2493, 0.0816], ["Ir", "2b", 0.5, 0, 0.8312], ["Ir", "4d", 0, 0.2489, 0.7484]], "relaxed_in": "r²SCAN", "starting_structure": "a calculated one from the Open Quantum Materials Database"}, "ground_state": {"method": "r²SCAN", "program": "our DFT code", "energy_above_hull_meV_per_atom": 0, "magnetic_order": "none"}, "notes_on_the_results": {"notes": ["Within 1.5 eV of the Fermi level the density of states, per eV and atom and averaged over about 0.1 eV, is highest (1.45) at the lower end of that range. Within 1.5 eV of the Fermi level it is lowest (0.43) at −0.55 eV."]}, "run_times": {"this_property": ["Our DFT code, r²SCAN single point with density of states (8 atoms, 8×8×8 k-mesh, 2,940-point k-mesh for the density of states): 28 s on 16 vCPUs (AMD EPYC)."]}}